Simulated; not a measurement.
{"property": "adsorption energy", "adsorbate": "HBr", "adsorbate_name": "hydrogen bromide", "adsorbate_formula": "HBr", "surface": "bare Nb(110)", "series": ["Adsorption of the hydrogen halides on bare Nb(110), changing the halogen", "Adsorption of HBr on the close-packed faces of bare metals, changing the metal"], "definition": "The energy of the slab with one adsorbate, less those of the relaxed clean slab and the free adsorbate, so that a negative one means binding. It has no zero-point, thermal or spin–orbit term.", "method": "Plane-wave PAW DFT, with a dipole correction and Gaussian smearing of 0.2 eV, extrapolated to none. r²SCAN+rVV10 relaxed the slabs at a cutoff of 570 eV with a Γ-centred 3×3 mesh. rev-vdW-DF2, vdW-DF2 and RPBE each relaxed the lowest structure and its references again, with no search of its own (so a looser form may be lower in it) and with the slab scaled to its own lattice, at 510 eV (570 for vdW-DF2). The free adsorbate is in a box, at Γ with 0.01 eV of smearing. The DFT code's cutoffs are the middle of a smooth edge, and its single points have its search for lower electronic states. The slab's runs have no spin.", "slab": "The slab was cut from the bulk crystal, with 4 atomic layers. The lowest 2 are held at the bulk's places. Its cell has 64 Nb, and one adsorbate on one side, which is 0.81 per nm².", "search": "The learned potential PET-MAD with D3 and another learned potential proposed poses from 208 starts and 24 further moves. DFT took a few steps in 13 trials, and went on to relax 8. The search was for the whole molecule, and didn't look for its reactions, whose products may lie much lower. Whichever whole structure was lowest was relaxed further, with a tolerance of 0.005 eV/Å, and 1 that then reacted was dropped, with any similar ones. Starts were put in contact, so a barrier may lie between the gas and a structure here.", "known_errors": "Against 21 measured energies of atoms, CH₃, CO and NO on late transition metals, most at a higher coverage than ours, r²SCAN+rVV10 failed our check. It missed them by 0.55 eV on average (23% of their mean), always binding too strongly, and changes between like cases by 0.14 eV (38%). The other methods' errors in the energies were 20% in rev-vdW-DF2, 8% in vdW-DF2 and 8% in RPBE. For CO and NO alone r²SCAN+rVV10's error was 51%, and it put CO on another site on 4 of 5 metals where it is measured on top. None of those adsorbates had Br. Against the RPA on its own structures, on Cu, Ru, Mo and TiN, r²SCAN+rVV10 bound molecules more strongly by 0.42 eV on average (44%, in 38 cases), and atoms and radicals by 0.45 eV (12%, in 17). rev-vdW-DF2 did so by 21% and 13%. In 70 random cases, two searches that were at least as thorough as this one differed by over 0.05 eV in five (by up to 1.2 eV, or about 50%), and in a sixth only one of them found a minimum with the molecule whole. So a lower structure is missed in a few per cent or more. In 25 cases, 1.3 to 2 times the area moved the energy by 0.02 eV on average (1%), and 0.19 at most. On ten metallic faces two more held layers moved CO's and O's energies by 0.06 eV on average (2%), and by 0.13 at most.", "outcome": "Each start reacted when DFT relaxed it, or ended in or near a structure that reacted when it was relaxed further, so there is no value for the whole adsorbate. The rest is for the lowest product of those starts or of the same at other sites, which needn't be the lowest that there is.", "energy_of_that_product_eV": {"r²SCAN+rVV10": -4.07, "rev-vdW-DF2": -3.62, "vdW-DF2": -3.26, "RPBE": -3.08}, "agreement": "The 4 functionals agree on the sign. They span 0.99 eV, or 24% of r²SCAN+rVV10's value.", "in_r²SCAN+rVV10": {"geometry": {"about": "A bond here is a distance within 0.4 Å of the sum of two covalent radii, or 0.3 Å with H.", "binding": "It is split into Br (bonded to the surface's Nb) and H (bonded to the surface's Nb). Within the adsorbate 1 Br–H bond opened.", "bonds_to_the_surface": {"adsorbate Br to surface Nb": {"ang": [2.66, 2.67, 2.98, 3.2], "bond_index_ICOBI": [0.38, 0.37, 0.19, 0.11]}, "adsorbate H to surface Nb": {"ang": [2.02, 2.03, 2.06], "bond_index_ICOBI": [0.24, 0.26, 0.24]}}, "height_of_its_lowest_Br_over_the_outermost_Nb_ang": 2.03, "largest_move_in_the_slab_but_for_H_ang": {"Nb": 0.13}, "shortest_distance_to_its_periodic_images_ang": 8.12}, "rVV10's_term_within_the_whole_eV": -0.23, "bader_charges_e": {"net_on_the_adsorbate's_atoms": -1.26, "at_its_closest_bonds_before_and_after": {"adsorbate H": [0.13, -0.61], "adsorbate Br": [-0.13, -0.66], "surface Nb": [-0.11, 0.12]}}, "dipole_of_the_free_adsorbate_debye": 0.83, "work_function_clean_and_covered_eV": [4.67, 4.53], "d_band_centre_of_the_clean_site_from_the_fermi_level_eV": {"Nb": 0.98}, "other_relaxed_structures": [{"binding": "It is split into Br (bonded to the surface's Nb) and H (bonded to the surface's Nb). Within the adsorbate 1 Br–H bond opened.", "energy_from_the_same_zero_eV": -4.02}], "structure": {"about": "In Å, from the slab's nearest atom, with z along the outward normal.", "cell_ang": [[11.411, 0.0, 0.0], [-3.804, 10.758, 0.0], [0.0, 0.0, 24.0]], "adsorbate": ["Br 4.73 -1.36 2.05", "H 1.38 -1.01 1.09"], "nearest_atoms_of_the_slab": ["Nb 0.00 0.00 0.00", "Nb 2.88 -0.06 0.11", "Nb 1.02 -2.74 0.03", "Nb 3.85 -2.87 0.04", "Nb 5.82 0.03 0.04", "Nb 6.79 -2.79 0.05", "Nb 1.96 -1.40 -2.19", "Nb -1.83 -2.77 0.00", "Nb 1.92 2.64 0.00", "Nb -0.91 -1.39 -2.22"]}}, "as_the_other_functionals_relaxed_it": {"rev-vdW-DF2": {"lattice_longer_by_percent": 0.0, "bond_from_its_Br_to_Nb_ang": 2.68}, "vdW-DF2": {"lattice_longer_by_percent": 2.6, "bond_from_its_Br_to_Nb_ang": 2.79}, "RPBE": {"lattice_longer_by_percent": 1.1, "bond_from_its_Br_to_Nb_ang": 2.71}}, "orbital_levels_from_the_vacuum_eV": {"about": "An empty level within 1.2 eV of the vacuum is left out.", "r²SCAN+rVV10": {"free_adsorbate": {"highest_filled": -7.74}}}, "runs_below": "They are those on the slab with its adsorbate, and any that ran out of memory. The references' had like inputs, and are left out with their warnings. The first steps were stopped after six on purpose, which the DFT code can call a failure.", "run_times": ["relaxations with a learned potential, and not DFT (66 atoms): 12 s on one shared H100.", "search for poses with the learned potential PET-MAD-S 1.6.0 and D3 (66 atoms): 335 s on 16 vCPUs (AMD EPYC).", "r²SCAN+rVV10 first steps from several poses in the DFT code, 4 runs (66 atoms): 744 to 3,305 s each on 8 vCPUs (AMD EPYC, Intel Xeon).", "r²SCAN+rVV10 relaxation, 9 runs (66 atoms): 179 to 2,079 s each on 8 vCPUs (AMD EPYC, Intel Xeon).", "r²SCAN+rVV10 forces at displaced structures, for vibrations, in the DFT code (66 atoms): 3,552 s on 8 vCPUs (Intel Xeon).", "run in the DFT code that needed more memory, 2 runs: 315 to 473 s each on 8 vCPUs (AMD EPYC).", "r²SCAN+rVV10 single point, 2 runs (66 atoms): 258 to 419 s each on 16 vCPUs (AMD EPYC, Intel Xeon).", "r²SCAN+rVV10 single point, 2 runs (66 atoms): 254 to 706 s each on 8 vCPUs (AMD EPYC, Intel Xeon).", "rev-vdW-DF2 relaxation (66 atoms): 418 s on 8 vCPUs (Intel Xeon).", "rev-vdW-DF2 single point (66 atoms): 96 s on 8 vCPUs (Intel Xeon).", "vdW-DF2 relaxation (66 atoms): 504 s on 8 vCPUs (Intel Xeon).", "vdW-DF2 single point (66 atoms): 173 s on 8 vCPUs (AMD EPYC).", "RPBE relaxation (66 atoms): 233 s on 8 vCPUs (AMD EPYC).", "RPBE single point (66 atoms): 94 s on 8 vCPUs (Intel Xeon)."]}